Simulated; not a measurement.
{"material": "amorphous SiO₂/largely crystalline HfO₂ with an oxide layer of 50% Ag and 50% Tl", "family": "dipole layers between amorphous silica and largely crystalline hafnia", "design": {"dopant": "Ag", "codopant": "Tl", "share": 50}, "added_cations_1e14_per_cm2": {"Ag": 3.63, "Tl": 3.63}, "method": "Learned potentials made this structure. NEP89 quenched the two films, and PET-MAD relaxed them, and then, with every mass set to 25 u, melted the middle of the stack at 5000 K, held it at 3200 K for 4.5 ps, cooled it to 1400 K in 9 ps and then to 100 K, and relaxed it. r²SCAN at 500 eV (PAW, Γ point, dipole correction) then relaxed it for up to 12 steps, towards 0.12 eV/Å. Atoms tagged 0 stayed where the potentials put them, and those tagged 2 moved as one body. The undoped stacks' and crystalline oxides' values were calculated beforehand in the DFT code, with the same PAW files. A threshold shift is the vacuum step of a blank, which is the same stack with a layer of HfO₂, less this stack's.", "check_against_measurements": "This method missed its check: for six elements, differences between mean shifts were 0.32 V off, where 0.25 was allowed and predicting no change gives 0.44. That supports a large change's direction, and not its size. The other quantities are unchecked. No measured shift was compared for Ag. No measured shift was compared for Tl.", "limits": "There is no silicon channel, gate metal or fixed charge, and the layer was put at the interface by hand. The potentials have no explicit long-range electrostatics. PET-MAD's energies favour large dipoles more than r²SCAN's do, so it probably exaggerates differences between layers. The slab's free faces can set its gap. The melt's height is fixed by an assumed volume for each oxide, which the added thickness mostly repeats.", "note": "This is one small glass. Its step scatters from glass to glass by 0.6 to 1.2 V, depending on the layer, so only the mean of many is a prediction. A state's shares are as the DFT code divides it among the atoms, and another division would give other shares.", "zero_of_the_shifts": "The blank only adds HfO₂ to HfO₂, which should shift nothing, yet its vacuum step lies 0.26 ± 0.05 V from that of the stack with no layer, for an unknown cause. So the zero of these shifts is unsure by about that much, and those from the blank were mostly more negative than the measured ones.", "threshold_shift_of_all_cells_V": {"mean": -0.949, "standard_error": 0.081, "cells": 123, "mean_from_the_stack_with_no_layer": -0.672}, "r2SCAN": {"vacuum_step_hafnia_less_silica_eV": -0.597, "slab_gap_eV": 2.763, "highest_filled_state_shares": {"O": 0.5, "Si": 0.0, "Hf": 0.03, "Tl": 0.04, "Ag": 0.43}, "lowest_empty_state_shares": {"O": 0.36, "Si": 0.01, "Hf": 0.03, "Tl": 0.2, "Ag": 0.4}, "threshold_shift_V": -1.194, "largest_force_left_eV_per_angstrom": 1.333, "dopants": {"Ag": {"effective_coordination_number": 2.7, "oxygen_bond_angstrom": 2.245, "share_of_its_oxygens_on_Si": 0.5, "share_of_its_oxygens_on_Hf": 0.6}, "Tl": {"effective_coordination_number": 3.32, "oxygen_bond_angstrom": 2.617, "share_of_its_oxygens_on_Si": 0.09, "share_of_its_oxygens_on_Hf": 1.0}}, "Si_O_Si_bridges": 46, "oxygens_on_one_Si": 4, "O_O_bonds": 0}, "structure_from_the_learned_potentials": {"cell_angstrom": [10.5, 10.5, 29.0], "elements": "O O Si O Si O Si O O O O Si O Si O O Si O O O O O O Si O O O O Si O O O Si Si Si O O Si O O Si O Si O O Si Si O O Si O Si Si O Si Si O O O O O O O O O O O Si O O Si Si Hf O O Hf O Hf Hf O O O O O O Hf O Hf O O O O O Hf Hf O Hf Hf O O Hf Hf O O Hf Hf Hf O O Hf O Hf O O O O O O Hf Hf O O O Hf O Hf O O O O O O O O O O O O Hf O O O Hf Hf Tl Tl O O Ag Ag Ag Tl O Ag O Tl", "tags": "111000110001001010101111110011110111101001001100010100001011100110110101222222112212222211212222122111211211212111222212121211211121111121121121111111111111", "positions_angstrom": [[7.295, 2.837, 10.465], [3.493, 5.504, 10.083], [0.584, 6.182, 11.052], [10.055, 2.446, 9.111], [4.059, 4.326, 6.161], [10.076, 6.903, 7.952], [3.402, 6.208, 11.525], [8.03, 1.452, 12.559], [9.13, 8.247, 6.074], [6.52, 6.773, 7.916], [8.006, 0.011, 6.006], [4.513, 8.866, 10.769], [5.602, 4.932, 6.095], [1.937, 6.441, 5.853], [1.155, 7.2, 9.905], [5.473, 0.71, 6.743], [6.369, 5.497, 11.997], [7.048, 4.171, 8.148], [7.275, 6.786, 12.352], [9.766, 10.467, 7.859], [8.782, 0.341, 10.256], [5.58, 7.944, 10.021], [3.878, 9.79, 9.608], [3.02, 0.666, 9.574], [4.859, 3.361, 9.502], [9.831, 6.971, 11.75], [3.003, 5.303, 5.315], [2.064, 6.485, 7.478], [8.755, 0.176, 11.837], [7.016, 4.16, 12.724], [2.078, 3.36, 9.481], [5.648, 7.114, 17.725], [3.913, 1.186, 6.587], [8.369, 7.67, 11.529], [6.403, 3.858, 9.573], [5.068, 9.601, 12.075], [1.865, 5.942, 12.077], [9.46, 9.825, 6.369], [6.439, 5.256, 10.41], [7.665, 1.368, 8.2], [1.809, 9.397, 6.11], [8.105, 7.787, 9.934], [6.841, 5.403, 7.092], [6.835, 9.361, 8.119], [8.162, 9.176, 12.21], [0.612, 3.17, 10.164], [6.793, 7.977, 8.974], [0.389, 10.054, 5.585], [3.007, 0.001, 5.878], [3.966, 1.983, 12.438], [3.948, 2.685, 5.869], [3.461, 4.157, 9.189], [1.074, 7.456, 8.313], [0.328, 6.162, 5.548], [9.141, 1.09, 8.875], [9.542, 6.713, 6.426], [3.274, 3.394, 12.771], [3.537, 4.511, 7.642], [3.513, 1.486, 10.921], [5.565, 2.114, 12.312], [0.108, 4.692, 10.556], [3.166, 1.264, 8.033], [1.465, 8.93, 7.673], [0.781, 2.239, 11.51], [3.438, 7.829, 11.458], [2.218, 7.992, 5.348], [10.267, 0.05, 12.317], [7.02, 2.637, 12.053], [8.254, 5.712, 6.313], [1.46, 0.327, 9.989], [6.946, 0.243, 7.249], [1.123, 0.596, 11.592], [9.842, 8.869, 23.248], [2.839, 2.372, 21.679], [8.088, 4.776, 23.674], [8.091, 0.962, 22.159], [9.837, 2.374, 21.676], [4.59, 0.962, 22.162], [6.254, 7.797, 19.525], [8.081, 1.166, 20.092], [2.839, 7.62, 21.663], [1.09, 10.014, 23.68], [8.291, 3.531, 19.04], [8.094, 10.018, 23.68], [9.841, 5.092, 21.86], [6.341, 8.871, 23.252], [6.339, 10.347, 21.87], [1.092, 6.208, 22.142], [5.997, 1.371, 17.848], [9.696, 9.083, 18.159], [4.587, 10.017, 23.685], [1.224, 6.381, 19.994], [9.846, 7.62, 21.66], [2.841, 3.625, 23.261], [6.34, 3.628, 23.256], [8.088, 2.332, 23.632], [2.626, 2.393, 19.573], [9.839, 3.626, 23.258], [9.842, 10.346, 21.864], [6.567, 9.483, 18.599], [3.705, 9.535, 13.577], [10.004, 7.557, 19.405], [4.592, 2.33, 23.636], [4.58, 1.449, 20.039], [4.595, 5.354, 18.062], [1.09, 0.961, 22.158], [9.724, 2.326, 19.56], [2.747, 6.562, 17.802], [1.09, 7.572, 23.618], [0.852, 10.373, 18.096], [1.091, 4.77, 23.676], [1.259, 5.082, 18.012], [5.106, 9.014, 15.046], [2.747, 8.108, 14.696], [6.34, 5.093, 21.854], [8.093, 7.578, 23.614], [6.336, 2.373, 21.676], [2.842, 5.09, 21.862], [2.903, 7.787, 19.514], [8.091, 6.211, 22.14], [8.082, 6.926, 19.891], [4.592, 4.774, 23.676], [4.51, 9.008, 20.029], [2.84, 8.869, 23.25], [1.041, 1.117, 20.03], [4.722, 10.429, 18.584], [1.086, 2.327, 23.633], [4.558, 6.36, 19.956], [2.143, 10.242, 12.474], [1.28, 8.895, 19.474], [6.342, 7.623, 21.662], [2.828, 0.977, 18.179], [5.891, 4.078, 18.597], [3.87, 1.02, 13.769], [9.913, 1.282, 17.89], [4.496, 5.703, 16.027], [4.594, 7.577, 23.614], [3.539, 8.996, 17.658], [6.563, 2.431, 19.446], [2.84, 10.345, 21.867], [4.784, 5.802, 12.367], [1.107, 10.393, 16.146], [4.591, 6.209, 22.141], [4.062, 7.721, 16.183], [4.005, 2.191, 16.104], [8.058, 10.279, 16.916], [3.136, 3.946, 18.381], [0.849, 3.587, 19.324], [0.886, 2.045, 16.043], [1.741, 3.934, 14.275], [4.387, 4.467, 14.371], [0.275, 8.665, 14.805], [0.971, 4.205, 16.261], [7.16, 9.388, 14.408], [10.113, 6.214, 17.938], [8.124, 4.956, 17.036]]}, "structure_after_r2SCAN": {"cell_angstrom": [10.5, 10.5, 29.0], "elements": "O O Si O Si O Si O O O O Si O Si O O Si O O O O O O Si O O O O Si O O O Si Si Si O O Si O O Si O Si O O Si Si O O Si O Si Si O Si Si O O O O O O O O O O O Si O O Si Si Hf O O Hf O Hf Hf O O O O O O Hf O Hf O O O O O Hf Hf O Hf Hf O O Hf Hf O O Hf Hf Hf O O Hf O Hf O O O O O O Hf Hf O O O Hf O Hf O O O O O O O O O O O O Hf O O O Hf Hf Tl Tl O O Ag Ag Ag Tl O Ag O Tl", "tags": "111000110001001010101111110011110111101001001100010100001011100110110101222222112212222211212222122111211211212111222212121211211121111121121121111111111111", "positions_angstrom": [[7.281, 2.829, 10.419], [3.461, 5.513, 10.035], [0.599, 6.195, 11.033], [10.055, 2.446, 9.111], [4.059, 4.326, 6.161], [10.076, 6.903, 7.952], [3.427, 6.316, 11.427], [7.994, 1.436, 12.514], [9.13, 8.247, 6.074], [6.52, 6.773, 7.916], [8.006, 0.011, 6.006], [4.545, 8.972, 10.83], [5.602, 4.932, 6.095], [1.937, 6.441, 5.853], [1.136, 7.204, 9.886], [5.473, 0.71, 6.743], [6.349, 5.516, 11.956], [7.048, 4.171, 8.148], [7.33, 6.745, 12.32], [9.766, 10.467, 7.859], [8.773, 0.328, 10.226], [5.679, 8.068, 10.115], [3.976, 9.888, 9.63], [3.029, 0.683, 9.573], [4.841, 3.351, 9.469], [9.86, 6.984, 11.733], [3.003, 5.303, 5.315], [2.064, 6.485, 7.478], [8.759, 0.168, 11.799], [6.95, 4.147, 12.678], [2.031, 3.38, 9.418], [6.23, 7.342, 17.244], [3.913, 1.186, 6.587], [8.388, 7.641, 11.475], [6.378, 3.857, 9.553], [4.959, 9.718, 12.148], [1.9, 6.016, 12.042], [9.46, 9.825, 6.369], [6.399, 5.251, 10.376], [7.665, 1.368, 8.2], [1.809, 9.397, 6.11], [8.14, 7.731, 9.883], [6.841, 5.403, 7.092], [6.835, 9.361, 8.119], [8.188, 9.153, 12.13], [0.602, 3.172, 10.157], [6.793, 7.977, 8.974], [0.389, 10.054, 5.585], [3.007, 0.001, 5.878], [3.931, 2.223, 12.299], [3.948, 2.685, 5.869], [3.439, 4.148, 9.189], [1.074, 7.456, 8.313], [0.328, 6.162, 5.548], [9.141, 1.09, 8.875], [9.542, 6.713, 6.426], [3.358, 3.697, 12.414], [3.537, 4.511, 7.642], [3.42, 1.624, 10.85], [5.536, 2.047, 12.202], [0.12, 4.695, 10.589], [3.166, 1.264, 8.033], [1.465, 8.93, 7.673], [0.75, 2.227, 11.477], [3.42, 7.884, 11.206], [2.218, 7.992, 5.348], [10.256, 0.067, 12.296], [6.968, 2.613, 11.996], [8.254, 5.712, 6.313], [1.454, 0.317, 9.92], [6.946, 0.243, 7.249], [1.11, 0.576, 11.526], [10.536, 9.004, 22.709], [3.532, 2.507, 21.141], [8.781, 4.911, 23.136], [8.784, 1.096, 21.621], [10.53, 2.509, 21.138], [5.283, 1.096, 21.624], [6.933, 8.011, 18.997], [8.792, 1.291, 19.537], [3.532, 7.754, 21.124], [1.784, 10.148, 23.141], [9.081, 3.392, 18.052], [8.787, 10.153, 23.142], [10.534, 5.227, 21.322], [7.034, 9.005, 22.713], [7.032, 10.481, 21.332], [1.785, 6.342, 21.604], [6.635, 1.569, 17.308], [10.543, 9.064, 17.391], [5.28, 10.152, 23.147], [1.895, 6.481, 19.436], [10.539, 7.755, 21.122], [3.534, 3.76, 22.722], [7.033, 3.763, 22.717], [8.781, 2.467, 23.093], [3.343, 2.485, 19.024], [10.532, 3.761, 22.72], [10.535, 10.481, 21.326], [7.227, 9.66, 18.016], [3.588, 9.876, 13.804], [10.678, 7.67, 18.822], [5.285, 2.465, 23.098], [5.249, 1.51, 19.454], [5.336, 5.465, 17.602], [1.784, 1.096, 21.62], [10.481, 2.294, 18.951], [3.433, 6.647, 17.331], [1.783, 7.706, 23.08], [1.715, 10.321, 17.488], [1.784, 4.905, 23.138], [1.957, 5.153, 17.564], [5.321, 9.462, 15.03], [3.218, 8.022, 14.421], [7.034, 5.228, 21.316], [8.786, 7.712, 23.075], [7.029, 2.507, 21.137], [3.535, 5.225, 21.324], [3.541, 7.914, 19.042], [8.784, 6.345, 21.602], [8.763, 7.145, 19.306], [5.285, 4.909, 23.138], [5.173, 9.172, 19.476], [3.533, 9.003, 22.712], [1.809, 1.208, 19.496], [5.362, 10.536, 17.966], [1.779, 2.462, 23.094], [5.231, 6.521, 19.429], [2.16, 10.236, 12.381], [1.876, 9.013, 19.068], [7.036, 7.758, 21.123], [3.526, 1.228, 17.457], [6.704, 4.358, 18.351], [3.642, 1.41, 13.682], [10.838, 1.268, 17.299], [5.26, 5.822, 15.57], [5.287, 7.712, 23.075], [3.868, 9.135, 17.324], [7.302, 2.565, 18.87], [3.533, 10.48, 21.328], [4.821, 6.023, 12.258], [1.989, 10.2, 15.447], [5.284, 6.344, 21.603], [4.607, 7.788, 15.83], [4.996, 2.537, 15.611], [8.779, 10.526, 16.279], [3.886, 4.093, 17.94], [1.542, 3.644, 18.793], [1.646, 2.014, 15.222], [1.504, 4.484, 13.848], [4.192, 4.698, 14.151], [0.66, 7.959, 14.815], [1.407, 4.157, 15.932], [7.161, 9.589, 14.08], [10.792, 6.264, 17.429], [8.978, 4.976, 16.263]]}, "run_times": ["melt and quench of 2 cells with the learned potential PET-MAD, 64 runs (156 atoms): 1,989 to 6,281 s each on 4 vCPUs (AMD EPYC, Intel Xeon).", "r²SCAN relaxation, 124 runs (156 atoms): 122 to 889 s each on 16 vCPUs (AMD EPYC, Intel Xeon).", "HSE06 single point, 4 runs (156 atoms): 450 to 810 s each on 16 vCPUs (AMD EPYC, Intel Xeon)."]}